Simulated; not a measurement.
{"formula": "SmZrF7", "space_group": "P2_1", "property": "Pockels effect", "method": {"name": "r²SCAN perturbation theory for χ⁽²⁾, the Raman tensors, the Born charges and the vibrations at Γ, in a clamped cell at 0 K and at low optical frequency", "program": "Our DFT code, with our own scripts for combining those by Veithen, Gonze and Ghosez's formula", "known_error": "In our tests on ten bulk crystals with gaps over 1.5 eV in r²SCAN, a main entry was typically 16% from the measured one and 0.6 to 1.3 times it, but three or four times off against films of AlN and GaN, and other entries were rougher."}, "notes": ["r is in Voigt's notation, with x along a, y along b and z normal to both. Symmetry gives the entries that aren't listed, and all change sign in the inverted crystal.", "Each largest value is over all polarisations of the light and directions of the field. The field's sense, which isn't given, is the one that makes r positive, and its parts' signs follow that.", "A field E changes the refractive index n by −n³rE/2.", "The electrons' and the ions' parts are given for the six largest entries only.", "The tests that give the known error had no compound of Sm.", "The remaining notes are on the crystal's structure and ground state.", "Sm is calculated as trivalent, with its 4f electrons held in the core, so their moment and levels are left out. Its PAW file is pslibrary's, regenerated with an added f projector that was set by agreement with VASP.", "Sm's empty 4f level may really lie below the conduction band, and narrow the gap.", "The gap in r²SCAN is usually too narrow, unless a real 4f level lies inside it."], "caution": "Some of these results are doubtful; see the notes after them.", "values": {"largest_r_pm_per_V": 0.56, "largest_n3r_pm_per_V": 1.87, "largest_n3r_over_the_permittivity_along_the_field_pm_per_V": 0.24, "of_the_largest_r": {"light_polarised": "along b", "field": "along b", "electrons_part_pm_per_V": -0.03, "ions_part_pm_per_V": 0.59, "clamped_permittivity_along_the_field": 7.74}, "r_pm_per_V": {"r22": 0.56, "r32": 0.21, "r43": 0.15, "r12": -0.14, "r52": 0.14, "r41": 0.09, "r61": 0.08, "r63": 0.03}, "electrons_parts_pm_per_V": {"r22": -0.03, "r32": 0.02, "r43": 0.02, "r12": 0.01, "r52": 0.05, "r41": 0.05}, "ions_parts_pm_per_V": {"r22": 0.59, "r32": 0.2, "r43": 0.14, "r12": -0.15, "r52": 0.09, "r41": 0.04}, "refractive_indices_for_light_polarised": {"at θ = 77° from z and φ = 0° from x": 1.486, "along b": 1.49, "along c": 1.497}}, "structure": {"cell": {"a": 6.164, "b": 5.81, "c": 8.331, "beta": 102.7}, "sites": [["Sm", "2a", 0.155, 0, 0.1873], ["Zr", "2a", 0.3128, 0.9908, 0.7249], ["F", "2a", 0.0666, 0.2231, 0.711], ["F", "2a", 0.0526, 0.3098, 0.0247], ["F", "2a", 0.1014, 0.7215, 0.7088], ["F", "2a", 0.2637, -0.0015, 0.4786], ["F", "2a", 0.3579, 0.9856, 0.9715], ["F", "2a", 0.4484, 0.2519, 0.2676], ["F", "2a", 0.4418, 0.728, 0.2551]], "relaxed_in": "r²SCAN", "starting_structure": "a measured one from the Crystallography Open Database"}, "ground_state": {"method": "r²SCAN", "program": "our DFT code", "energy_above_hull_meV_per_atom": 27, "magnetic_order_without_4f_moments": "none"}, "notes_on_the_results": {"notes": ["The electrons' response keeps r²SCAN's own gap, which is about 6.9 eV on its k-mesh, though a mesh can miss the band edges. The cell is clamped, as above its acoustic resonances, so the part that a piezoelectric strain adds is left out.", "With the force constants stiffer by an assumed error of 0.06 eV/Å², the largest r would be about 0.53 pm/V. With them as much softer, it could change far more.", "The product n³r is largest for about the same light and field as r.", "The ratio of n³r to the clamped permittivity along the field is largest for about the same light and field as r.", "The remaining notes are on the crystal's structure and ground state.", "Another structure of this formula, one from the Materials Project in space group P2_1/c, lies 5 meV per atom below the crystal."]}, "run_times": {"this_property": ["Our DFT code, r²SCAN DFPT Raman tensors and χ⁽²⁾ with their ground state (18 atoms, 18 k-points, 32-point k-mesh for the field's response in a reduced basis): 9.5 min on 16 vCPUs (Intel Xeon).", "Our DFT code, r²SCAN DFPT Γ-point phonons, permittivity and Born charges with their ground state (18 atoms, 36 k-points): 78 s on one H100 GPU.", "Together these used 2.5 vCPU-hours and 78 s of an H100."]}}